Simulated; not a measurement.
{"formula": "CaCoIrGe2", "space_group": "I-4m2", "property": "band gap", "method": {"name": "HSE06, without phonons or spin–orbit coupling", "program": "dft", "known_error": "In our tests HSE06 closed several narrow gaps, of up to 0.3 eV, and an optical one of 0.75 eV. A zero can also be false where the real crystal has a lower symmetry."}, "notes": ["The remaining notes are on the crystal's structure and ground state.", "r²SCAN puts the magnetic metals Cr, Fe and Co too low in energy beside many of their compounds, so one that has been made can seem unstable, most of all where that element is among its competing phases."], "caution": "Some of these results are doubtful; see the notes after them.", "structure": {"cell": {"a": 4.051, "c": 10.396}, "sites": [["Ca", "2a", 0, 0, 0], ["Co", "2c", 0, 0.5, 0.25], ["Ir", "2d", 0, 0.5, 0.75], ["Ge", "4e", 0, 0, 0.373]], "relaxed_in": "r²SCAN", "starting_structure": "a calculated one from the Open Quantum Materials Database"}, "values": {"band_gap_eV": 0.0, "sizes_of_the_largest_moments_within_atomic_spheres_μB": {"Co": 1.57}}, "ground_state": {"method": "r²SCAN", "program": "dft", "energy_above_hull_meV_per_atom": 7, "band_gap_eV": 0.0, "band_gap_with_spin_orbit_eV": 0.0, "magnetic_order": "antiferromagnetic", "kind_of_order_is_decided_in_this_method": false}, "notes_on_the_results": {"notes": ["The moments change markedly in HSE06: one on Co is 1.57 μB, against 0.49 μB in r²SCAN.", "In a metal a hybrid usually overstates the moments of d electrons, so the larger moment needn't be the right one.", "The remaining notes are on the crystal's structure and ground state.", "The magnetic order is undecided, since the lowest states are too close to rank with confidence. Only some starts reach its moments, and DFT often gives such a metal moments that the real one lacks, so this one's may not be real."]}, "run_times": {"this_property": ["HSE06 single point with band energies (10 atoms, 108 k-points, bands at 10 k-points, spin-polarised): 39 min on 16 vCPUs (AMD EPYC).", "HSE06 single point, with its SCF unconverged (10 atoms, 108 k-points, spin-polarised): 1.7 min on 16 vCPUs (AMD EPYC).", "HSE06 single point (10 atoms, 108 k-points, spin-polarised): 46 min on 16 vCPUs (AMD EPYC).", "Together these used 23 vCPU-hours."]}}